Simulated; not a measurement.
{"formula": "MgFe5Rh6", "space_group": "Immm", "property": "electric field gradients and quadrupole couplings", "method": {"name": "r²SCAN", "program": "dft", "known_error": "In our tests on 74 crystals, none a known magnet or with a U, 83 quadrupole couplings lay typically 10% from the measured ones, but small ones can be far off, and in four salts with nearly degenerate d orbitals Fe's Mössbauer splittings were mostly 1.6 to 3 times too large."}, "notes": ["The gradients are for atoms at rest. Vzz is the tensor's principal value of largest size. A coupling is the size of eQVzz/h, for the isotope's tabulated quadrupole moment Q (Stone, IAEA, INDC(NDS)-0833, 2021). A site's number counts its element's sites in the structure's order.", "The gradients are those of the magnetic state, whose order, uneven filling of the orbitals or slight distortion can give a site a gradient or an asymmetry that the structure's symmetry forbids. Where it makes a site's atoms differ, the largest is given. An NQR line leaves out the hyperfine field of that order, which would split it.", "The remaining notes are on the crystal's structure and ground state.", "r²SCAN can give a metal moments that are too large, or that the real one lacks, and can choose the wrong order."], "caution": "Some of these results are doubtful; see the notes after them.", "values": {"sites": {"Mg": {"Vzz_1e21_V_per_m2": -0.12, "asymmetry": 0.32, "Vzz_axis": "along a", "isotope": "25Mg", "quadrupole_coupling_size_MHz": 0.563, "highest_NQR_line_MHz": 0.166}, "Fe1": {"Vzz_1e21_V_per_m2": null}, "Fe2": {"Vzz_1e21_V_per_m2": -0.24, "asymmetry": 0.84}, "Fe3": {"Vzz_1e21_V_per_m2": -0.26, "asymmetry": 0.83}, "Rh1": {"Vzz_1e21_V_per_m2": 1.07, "asymmetry": 0.28}, "Rh2": {"Vzz_1e21_V_per_m2": 0.98, "asymmetry": 0.27}}}, "structure": {"cell": {"a": 4.257, "b": 6.008, "c": 12.756}, "sites": [["Mg", "2a", 0, 0, 0], ["Fe", "2d", 0.5, 0, 0.5], ["Fe", "4i", 0, 0, 0.3332], ["Fe", "4j", 0.5, 0, 0.1651], ["Rh", "4h", 0, 0.2429, 0.5], ["Rh", "8l", 0, 0.2537, 0.1696]], "relaxed_in": "r²SCAN", "starting_structure": "a guess, made by putting other elements into another crystal's structure, and relaxing or resizing it with learned potentials"}, "ground_state": {"method": "r²SCAN", "program": "dft", "energy_above_hull_meV_per_atom": 0, "magnetic_order": "ferromagnetic"}, "notes_on_the_results": {"notes": ["In 10²¹ V/m², Vzz comes out as +0.37 (asymmetry 0.77) at Fe1. That isn't given as a value, since it changes much with the k-points.", "At Mg, a coarser mesh of k-points changes the gradient by 12%.", "At Fe2, Fe3, Rh1 and Rh2, a coarser mesh of k-points may change the gradient by up to a quarter, or by 0.04 × 10²¹ V/m² where it is small.", "Where the asymmetry is near 1, Vzz's sign and axis say little.", "The remaining notes are on the crystal's structure and ground state.", "The ground state leaves out spin–orbit coupling, which is strong on Rh, and can change or remove the moments, and with them the order and any gap."]}, "run_times": {"this_property": ["r²SCAN single point with electric field gradients, 2 runs (12 atoms, spin-polarised): 47 s (540 k-points) and 66 s (1,125 k-points) on 16 vCPUs (AMD EPYC)."]}}